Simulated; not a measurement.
{"formula": "ZnNiP2O7", "space_group": "P-1", "property": "phonon spectrum", "method": {"name": "harmonic phonons by finite displacements in r²SCAN+U", "program": "The DFT code for the forces and phonopy 4.13 for the interpolation, with our own scripts for the force constants and sums", "known_error": "In our tests of r²SCAN on magnetic insulators, mostly with a U, the highest optical frequency at Γ, without any longitudinal shift, was typically 1% from the measured one and at worst 35% (17 crystals), and the entropy, which lacks the spins' part, up to 22% too low (4)."}, "notes": ["The force constants are from frozen waves at 8 distinct wavevectors, on a superlattice that is at least 12 Å across.", "The LO–TO splitting is from Born charges and ε∞ found by perturbation theory with PBEsol+U, on the crystal as relaxed in PBEsol+U, with a U of 6.2 eV on Ni, so the longitudinal modes and the highest frequency are less sure than the rest.", "The optical frequencies at Γ are without the shift of the longitudinal modes.", "The sums over the modes are given whether or not the crystal survives to each temperature, and leave out anharmonicity, thermal expansion and the spins' part.", "An instability between the calculated wavevectors could be missed, as could a weak one to a uniform strain.", "The Debye temperature is that of a Debye spectrum with the same mean frequency, and can lie far from the usual one, which rests on the sound waves.", "The dispersion's lines are in the reciprocal axes of the conventional cell, and run from Γ up to the wave that doubles the primitive cell. A point with * is interpolated, which is least sure for the lowest branches, and can make a real mode imaginary. At ζ = 0 the longitudinal modes have their shift for that direction.", "Wavevectors q are in the reciprocal axes of the conventional cell.", "The remaining notes are on the crystal's structure and ground state.", "In our tests on oxides of divalent Mn or Ni, the gap in r²SCAN with a U was mostly too narrow, by up to 1.8 eV.", "r²SCAN+U can choose the wrong magnetic order, or give one to a crystal that really has none."], "caution": "The crystal's structure or ground state is in some doubt; see the notes after the results.", "values": {"has_imaginary_modes": false, "highest_frequency_cm-1": 1263, "optical_frequencies_at_gamma_cm-1": [97, 111, 114, 119, 134, 144, 159, 160, 174, 186, 192, 202, 209, 218, 220, 231, 233, 236, 241, 252, 254, 277, 286, 315, 321, 335, 340, 368, 385, 395, 403, 407, 420, 428, 443, 487, 503, 510, 526, 530, 552, 554, 564, 570, 584, 604, 619, 724, 750, 917, 930, 1010, 1014, 1032, 1036, 1050, 1073, 1082, 1083, 1094, 1142, 1193, 1195], "highest_longitudinal_frequency_at_gamma_cm-1": 1254, "frequencies_at_zone_boundary_cm-1": {"q = (0, 0, 1/2)": [62, 75, 82, 96, 111, 123, 124, 136, 155, 164, 167, 175, 180, 188, 198, 203, 205, 219, 231, 237, 243, 250, 256, 258, 270, 276, 304, 314, 338, 339, 362, 381, 396, 403, 413, 436, 444, 449, 492, 494, 503, 523, 544, 544, 557, 564, 589, 602, 615, 617, 740, 741, 918, 955, 1008, 1015, 1029, 1057, 1060, 1070, 1091, 1102, 1108, 1139, 1200, 1204], "q = (1/2, 0, 1/2)": [73, 99, 101, 119, 124, 131, 132, 149, 154, 159, 162, 174, 174, 192, 202, 203, 222, 224, 233, 234, 249, 252, 263, 264, 275, 295, 305, 309, 312, 317, 366, 366, 395, 396, 400, 432, 442, 455, 490, 496, 514, 514, 540, 544, 558, 570, 582, 584, 619, 624, 737, 742, 927, 935, 1020, 1023, 1035, 1044, 1051, 1063, 1076, 1100, 1134, 1160, 1193, 1212], "q = (0, 1/2, 1/2)": [77, 93, 97, 117, 118, 140, 142, 148, 155, 168, 170, 181, 182, 191, 198, 212, 214, 217, 227, 228, 241, 246, 252, 257, 263, 276, 286, 306, 330, 341, 364, 370, 395, 406, 425, 428, 436, 440, 500, 502, 508, 515, 537, 552, 565, 581, 582, 585, 606, 617, 738, 746, 924, 934, 1021, 1024, 1028, 1034, 1054, 1062, 1071, 1089, 1118, 1159, 1219, 1225], "q = (0, 1/2, 0)": [83, 83, 90, 104, 109, 137, 147, 157, 158, 164, 166, 181, 189, 198, 198, 215, 216, 223, 226, 231, 236, 239, 250, 259, 265, 283, 292, 305, 330, 346, 373, 380, 400, 403, 419, 419, 424, 442, 493, 505, 517, 520, 541, 545, 556, 562, 577, 582, 611, 626, 741, 741, 920, 928, 1016, 1026, 1031, 1033, 1050, 1060, 1079, 1093, 1117, 1156, 1194, 1263], "q = (1/2, 0, 0)": [83, 86, 98, 102, 118, 136, 137, 148, 158, 158, 164, 172, 180, 192, 194, 218, 220, 224, 228, 230, 239, 243, 262, 273, 275, 290, 307, 307, 320, 336, 365, 376, 385, 392, 421, 424, 428, 441, 488, 498, 516, 519, 537, 553, 563, 566, 590, 596, 612, 614, 731, 745, 927, 933, 1019, 1022, 1028, 1036, 1064, 1068, 1081, 1107, 1152, 1159, 1193, 1198], "q = (1/2, 1/2, 1/2)": [92, 104, 106, 126, 129, 141, 142, 152, 153, 163, 172, 176, 185, 194, 197, 203, 220, 220, 226, 241, 245, 250, 266, 268, 269, 277, 282, 294, 319, 321, 362, 373, 384, 404, 424, 436, 440, 445, 493, 503, 511, 514, 535, 542, 563, 575, 576, 586, 616, 619, 731, 752, 925, 936, 1010, 1016, 1026, 1036, 1051, 1060, 1070, 1097, 1129, 1169, 1206, 1234], "q = (1/2, 1/2, 0)": [101, 106, 109, 116, 120, 141, 149, 156, 158, 168, 171, 177, 182, 184, 207, 207, 207, 214, 228, 241, 241, 248, 256, 266, 273, 273, 282, 301, 330, 332, 369, 381, 391, 404, 418, 423, 427, 439, 489, 499, 512, 521, 532, 554, 556, 574, 576, 591, 617, 618, 739, 741, 922, 938, 1010, 1016, 1025, 1035, 1049, 1052, 1091, 1117, 1122, 1156, 1199, 1241]}, "dispersion_cm-1": {"(ζ, 0, 0)": {"ζ = 0": [0, 0, 0, 97, 111, 114, 119, 134, 144, 159, 168, 174, 186, 192, 202, 218, 220, 224, 231, 233, 236, 242, 252, 256, 277, 294, 317, 321, 340, 342, 368, 385, 401, 403, 407, 421, 428, 445, 487, 503, 510, 528, 539, 554, 555, 570, 584, 592, 605, 619, 724, 750, 917, 946, 1013, 1014, 1032, 1037, 1073, 1077, 1082, 1083, 1142, 1167, 1193, 1195], "ζ = 1/4*": [50, 52, 93, 108, 112, 116, 131, 141, 146, 157, 161, 178, 181, 188, 206, 218, 219, 222, 224, 232, 238, 250, 259, 264, 274, 289, 311, 317, 327, 343, 368, 378, 390, 400, 416, 422, 428, 443, 485, 505, 507, 526, 538, 552, 559, 571, 586, 594, 608, 618, 727, 748, 921, 940, 1016, 1019, 1031, 1035, 1066, 1071, 1081, 1100, 1145, 1165, 1194, 1196], "ζ = 1/2": [83, 86, 98, 102, 118, 136, 137, 148, 158, 158, 164, 172, 180, 192, 194, 218, 220, 224, 228, 230, 239, 243, 262, 273, 275, 290, 307, 307, 320, 336, 365, 376, 385, 392, 421, 424, 428, 441, 488, 498, 516, 519, 537, 553, 563, 566, 590, 596, 612, 614, 731, 745, 927, 933, 1019, 1022, 1028, 1036, 1064, 1068, 1081, 1107, 1152, 1159, 1193, 1198]}, "(0, ζ, 0)": {"ζ = 0": [0, 0, 0, 97, 111, 114, 122, 134, 144, 159, 168, 174, 186, 192, 202, 209, 220, 227, 231, 236, 236, 252, 252, 255, 277, 288, 321, 330, 340, 348, 368, 385, 396, 403, 407, 427, 428, 444, 487, 503, 511, 529, 531, 555, 556, 568, 570, 584, 609, 619, 731, 750, 917, 930, 1013, 1015, 1032, 1036, 1055, 1073, 1082, 1085, 1126, 1142, 1193, 1255], "ζ = 1/4*": [51, 53, 90, 99, 109, 116, 137, 142, 152, 162, 168, 178, 186, 190, 203, 213, 217, 224, 227, 233, 239, 244, 250, 258, 275, 287, 304, 321, 335, 345, 372, 382, 398, 404, 411, 423, 428, 443, 489, 505, 511, 526, 534, 550, 557, 565, 573, 584, 610, 622, 734, 747, 919, 929, 1014, 1020, 1030, 1037, 1055, 1062, 1079, 1092, 1120, 1150, 1193, 1259], "ζ = 1/2": [83, 83, 90, 104, 109, 137, 147, 157, 158, 164, 166, 181, 189, 198, 198, 215, 216, 223, 226, 231, 236, 239, 250, 259, 265, 283, 292, 305, 330, 346, 373, 380, 400, 403, 419, 419, 424, 442, 493, 505, 517, 520, 541, 545, 556, 562, 577, 582, 611, 626, 741, 741, 920, 928, 1016, 1026, 1031, 1033, 1050, 1060, 1079, 1093, 1117, 1156, 1194, 1263]}, "(0, 0, ζ)": {"ζ = 0": [0, 0, 0, 97, 111, 114, 119, 134, 144, 159, 167, 174, 192, 201, 202, 213, 220, 224, 231, 236, 237, 251, 252, 255, 277, 286, 316, 321, 336, 340, 368, 385, 395, 403, 407, 421, 428, 444, 487, 503, 510, 528, 541, 555, 564, 570, 584, 600, 611, 619, 725, 750, 917, 951, 1010, 1013, 1032, 1051, 1073, 1078, 1082, 1088, 1116, 1142, 1193, 1205], "ζ = 1/4*": [43, 47, 68, 100, 106, 115, 123, 132, 152, 156, 169, 179, 182, 198, 200, 207, 214, 219, 230, 234, 242, 250, 252, 260, 274, 282, 311, 318, 334, 343, 365, 378, 399, 404, 407, 429, 440, 444, 489, 501, 506, 525, 541, 552, 561, 564, 586, 601, 613, 618, 732, 746, 918, 953, 1009, 1014, 1030, 1054, 1065, 1073, 1088, 1095, 1113, 1141, 1196, 1205], "ζ = 1/2": [62, 75, 82, 96, 111, 123, 124, 136, 155, 164, 167, 175, 180, 188, 198, 203, 205, 219, 231, 237, 243, 250, 256, 258, 270, 276, 304, 314, 338, 339, 362, 381, 396, 403, 413, 436, 444, 449, 492, 494, 503, 523, 544, 544, 557, 564, 589, 602, 615, 617, 740, 741, 918, 955, 1008, 1015, 1029, 1057, 1060, 1070, 1091, 1102, 1108, 1139, 1200, 1204]}}, "density_of_states": {"bin_width_cm-1": 100, "percent_of_modes": [3, 19, 18, 10, 10, 13, 3, 3, 0, 3, 12, 5, 2]}, "mean_frequency_cm-1": 491, "mean_frequency_by_element_cm-1": {"Zn": 160, "Ni": 215, "P": 646, "O": 534}, "debye_temperature_of_the_mean_frequency_K": 942, "widest_gap_cm-1": 165, "branch_groups": [{"branches": 30, "range_cm-1": [0, 352], "kinetic_energy_percent": {"O": 50, "Zn": 19, "Ni": 18, "P": 12}}, {"branches": 8, "range_cm-1": [358, 455], "kinetic_energy_percent": {"O": 85}}, {"branches": 12, "range_cm-1": [484, 627], "kinetic_energy_percent": {"O": 77, "P": 22}}, {"branches": 2, "range_cm-1": [724, 752], "kinetic_energy_percent": {"O": 53, "P": 47}}, {"branches": 2, "range_cm-1": [917, 970], "kinetic_energy_percent": {"O": 84, "P": 16}}, {"branches": 10, "range_cm-1": [1008, 1177], "kinetic_energy_percent": {"O": 69, "P": 31}}, {"branches": 2, "range_cm-1": [1189, 1263], "kinetic_energy_percent": {"O": 59, "P": 41}}], "zero_point_energy_meV_per_atom": 91.3, "vibrational_free_energy_meV_per_atom": {"50 K": 91, "100 K": 90, "200 K": 83, "298 K": 70, "600 K": -2, "1000 K": -150}, "vibrational_entropy_J_per_K_mol_atoms": {"50 K": 0.8, "100 K": 3.6, "200 K": 10.1, "298 K": 15.9, "600 K": 29.3, "1000 K": 40.9}, "isochoric_heat_capacity_J_per_K_mol_atoms": {"50 K": 2.1, "100 K": 6.4, "200 K": 12.6, "298 K": 16.3, "600 K": 21.5, "1000 K": 23.5}, "isochoric_specific_heat_at_298_K_J_per_g_K": 0.602, "mean_on_site_force_constant_N_per_m": {"Zn": 124, "Ni": 197, "P": 1013, "O": 368}, "rms_displacement_along_one_axis_at_298_K_Å": {"Zn": 0.086, "Ni": 0.074, "P": 0.064, "O": 0.083}, "rms_displacement_along_one_axis_at_0_K_Å": {"Zn": 0.044, "Ni": 0.041, "P": 0.039, "O": 0.055}, "rms_displacement_by_axis_at_298_K_Å": {"Zn": {"a": 0.084, "b": 0.084, "c": 0.094}, "Ni": {"a": 0.064, "b": 0.069, "c": 0.085}, "P": {"a": 0.061, "b": 0.06, "c": 0.068}, "O": {"a": 0.082, "b": 0.078, "c": 0.088}}}, "structure": {"cell": {"a": 6.115, "b": 6.356, "c": 6.639, "alpha": 67.75, "beta": 79.3, "gamma": 80.77}, "sites": [["Zn", "2i", 0.0584, 0.2224, 0.2799], ["Ni", "2i", 0.3496, 0.4036, 0.7256], ["P", "2i", 0.1459, 0.7097, 0.2684], ["P", "2i", 0.411, 0.859, 0.8268], ["O", "2i", 0.0125, 0.4203, 0.7844], ["O", "2i", 0.0267, 0.8692, 0.3862], ["O", "2i", 0.2553, 0.8814, 0.045], ["O", "2i", 0.2798, 0.7175, 0.7578], ["O", "2i", 0.3278, 0.5419, 0.3865], ["O", "2i", 0.3642, 0.2678, 0.0968], ["O", "2i", 0.4255, 0.102, 0.6785]], "relaxed_in": "r²SCAN+U (U = 2.4 eV on Ni)", "starting_structure": "a calculated one from the Materials Project"}, "ground_state": {"method": "r²SCAN+U", "program": "dft", "energy_above_hull_meV_per_atom": 13, "magnetic_order": "antiferromagnetic"}, "notes_on_the_results": {"notes": ["The zone's boundary is listed only where a wave doubles the cell. The softest mode there has 42% of its kinetic energy on Zn, 33% on O, 14% on Ni and 11% on P.", "The forces are those of its calculated antiferromagnetic order at 0 K.", "The remaining notes are on the crystal's structure and ground state.", "The crystal lies 13 meV per atom above another structure of this formula, one from the Materials Project in space group P2_1/c."]}, "run_times": {"this_property": ["r²SCAN+U single point, 298 runs (spin-polarised): from 23 s (44 atoms, 32 k-points) to 2.6 min (88 atoms, 16 k-points) on 16 vCPUs, summing to 5.2 h.", "PBEsol+U single point, 2 runs (44 atoms, spin-polarised): 15 s (24 k-points) and 1.8 min (96 k-points) on 16 vCPUs (Intel Xeon).", "PBEsol+U relaxation (44 atoms, 24 k-points, spin-polarised, 6 steps): 43 s on 16 vCPUs (Intel Xeon).", "PBEsol+U single point with band energies, 2 runs (44 atoms, 96 k-points, spin-polarised): 52 s (bands at 7 k-points) and 91 s (bands at 104 k-points) on 16 vCPUs (Intel Xeon).", "PBEsol+U DFPT permittivity and Born charges with their ground state (44 atoms, 24 k-points, further k-points of its own for the field's response, spin-polarised): 5.0 min on 16 vCPUs (Intel Xeon).", "phonopy, phonon spectrum and thermal properties from given force constants (22 atoms): 34 s on 4 vCPUs (Intel Xeon).", "phonopy, phonon density of states from given force constants (22 atoms): 13 s on 4 vCPUs (Intel Xeon).", "phonopy, phonon dispersion from given force constants (22 atoms): 2 s on 4 vCPUs (Intel Xeon).", "Together these used 86 vCPU-hours."]}}